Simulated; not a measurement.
{"formula": "C4H2N3O4Rb", "space_group": "P2_1/c", "property": "refractive index and optical absorption", "method": {"name": "r²SCAN+rVV10 by independent particles, moved to HSE06's gap, without excitons, local fields, phonons or spin–orbit coupling", "program": "dft", "known_error": "In our tests on 54 crystals with direct gaps over 1.2 eV, it missed the refractive index measured below the gap by 3% on average, while Abbe numbers were about a quarter too high, and absorption near the edge was often only half the measured."}, "notes": ["Local fields, which are strong in a molecule or a molecular ion, would lower the index most along its bonds, and can halve the birefringence, though they hardly changed a carbonate's.", "Coordinates of k are in the reciprocal axes of the conventional cell.", "The remaining notes are on the crystal's structure and ground state.", "The gap in r²SCAN+rVV10 is typically 20 to 30% too narrow, by our tests."], "caution": "The crystal's structure or ground state is in some doubt; see the notes after the results.", "structure": {"cell": {"a": 8.344, "b": 10.275, "c": 7.372, "beta": 96.53}, "sites": [["Rb", "4e", 0.1526, 0.1523, 0.4086], ["C", "4e", 0.1754, 0.5053, 0.4283], ["C", "4e", 0.2247, 0.6401, 0.4758], ["C", "4e", 0.3556, 0.6883, 0.5898], ["C", "4e", 0.4894, 0.6282, 0.7129], ["O", "4e", 0.0716, 0.02, 0.8031], ["O", "4e", 0.2485, 0.087, 0.03], ["O", "4e", 0.4055, 0.2, 0.7104], ["O", "4e", 0.4808, 0.5043, 0.7309], ["N", "4e", 0.1371, 0.7423, 0.4027], ["N", "4e", 0.206, 0.6499, 0.9659], ["N", "4e", 0.3376, 0.6821, 0.0767], ["H", "4e", 0.3464, 0.0516, 0.1167], ["H", "4e", 0.408, 0.6096, 0.1449]], "relaxed_in": "r²SCAN+rVV10", "starting_structure": "a measured one from the Crystallography Open Database"}, "values": {"refractive_index_at_long_wavelengths": 1.71, "electronic_permittivity": 2.93, "refractive_index_at_589_nm": 1.74, "refractive_index_at_589_nm_by_polarisation": {"at 36° from c": 1.48, "along b": 1.83, "at 42° from a": 1.88}, "birefringence_at_long_wavelengths": 0.375, "birefringence_at_589_nm": 0.405, "abbe_number": 34, "onset_of_direct_absorption_at_1_per_μm_eV": 5.16, "onset_above_band_gap_eV": 0.15, "onset_of_direct_absorption_at_10_per_μm_eV": 5.31, "direct_absorption_at_589_nm_per_μm": 0, "efficiency_of_an_ideal_solar_cell_0.5_μm_thick_by_direct_absorption_percent": 0.0}, "ground_state": {"method": "r²SCAN+rVV10", "program": "dft", "energy_above_hull_meV_per_atom": 175, "magnetic_order": "none"}, "notes_on_the_results": {"notes": ["Every transition is moved up by 1.15 eV, which makes the least direct gap 5.01 eV, as in HSE06. That is also its band gap.", "The transition across r²SCAN+rVV10's least direct gap, at the zone-boundary point k = (0.5, 0, 0), is weak: its Kane energy 2|p|²/m is 0.06 eV, as a mean over polarisations. That is summed over the 2 transitions within about 0.03 eV of the lowest. The first transition at that point whose mean Kane energy is 1 eV or more lies 0.28 eV higher.", "Some polarisation reaches 1 per μm at 5.03 eV, and at 5.28 eV all of them do, a spread of 0.24 eV. The first polarisation lies at 43° from c and the last at 35° from c, 78° apart.", "Up to 12 eV, the mean ε₂, smoothed by 0.1 eV, has peaks of 3.2 at 6.5 eV, 1.8 at 8.9 eV and 1.5 at 9.5 eV.", "The onsets share the error of HSE06's gap. In our tests on crystals other than halides to which it gave 4 to 6 eV, HSE06 missed 14 measured band gaps by 0.4 eV on average, nearly always too narrow, and 28 edges of absorption by as much, either way.", "The remaining notes are on the crystal's structure and ground state.", "Its volume ends 6% smaller than in the measured structure from which it began."]}, "run_times": {"this_property": ["HSE06 single point with band energies (56 atoms, 12 k-points, bands at 6 k-points): 43 s on 16 vCPUs (AMD EPYC).", "r²SCAN+rVV10 single point with independent-particle optics (56 atoms, 36 k-points, 277 bands, k·p interpolation between the k-points): 62 s on 16 vCPUs (AMD EPYC).", "r²SCAN+rVV10 single point with independent-particle optics (56 atoms, 36 k-points, 1 k-point for the optics, 88 empty bands): 34 s on 16 vCPUs (AMD EPYC).", "Together these used 37 vCPU-minutes."]}}